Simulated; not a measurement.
{"formula": "Ca2Pt2Zn", "space_group": "C2/c", "property": "electric field gradients and quadrupole couplings", "method": {"name": "r²SCAN", "program": "dft", "known_error": "These runs use's own PAW data, which differ from the ground state's."}, "notes": ["The gradients are for atoms at rest. Vzz is the tensor's principal value of largest size. A coupling is the size of eQVzz/h, for the isotope's tabulated quadrupole moment Q (Stone, IAEA, INDC(NDS)-0833, 2021).", "Spin–orbit coupling is left out, which can move the gradients at and beside Pt. In our tests it moved some heavy elements' by next to nothing, and Bi's in Bi₂Se₃ by over half.", "We haven't compared a gradient at Pt with measurement, so the known error doesn't cover it."], "caution": "Some of these results are doubtful; see the notes after them.", "values": {"sites": {"Ca": {"Vzz_1e21_V_per_m2": 3.34, "asymmetry": 0.66, "isotope": "43Ca", "quadrupole_coupling_size_MHz": 3.29, "highest_NQR_line_MHz": 0.674}, "Pt": {"Vzz_1e21_V_per_m2": -37.3, "asymmetry": 0.65, "Vzz_axis": "towards a neighbouring Pt"}, "Zn": {"Vzz_1e21_V_per_m2": -7.92, "asymmetry": 0.38, "isotope": "67Zn", "quadrupole_coupling_size_MHz": 23.4, "highest_NQR_line_MHz": 6.82}}}, "structure": {"cell": {"a": 9.855, "b": 5.582, "c": 7.882, "beta": 103.63}, "sites": [["Ca", "8f", 0.1495, 0.1392, 0.1489], ["Pt", "8f", 0.132, 0.3623, 0.5077], ["Zn", "4e", 0, 0.6195, 0.25]], "relaxed_in": "r²SCAN", "starting_structure": "a calculated one from the Alexandria database"}, "ground_state": {"method": "r²SCAN", "program": "dft", "energy_above_hull_meV_per_atom": 8, "magnetic_order": "none"}, "notes_on_the_results": {"notes": ["By Löwdin's projections in the DFT code, Pt's d orbitals hold 9.22 electrons, and dxy + dx²−y² − (dxz + dyz)/2 − dz² is +0.11, with z along the axis of Vzz. These counts move charge from anions to cations, so they compare only between sites with like neighbours, and to about 0.03 electron. A positive imbalance makes Vzz more positive, but uneven p orbitals, which aren't counted, often outweigh it.", "The gradient at Pt is what is left of large parts that cancel.", "At Ca and Zn, a coarser mesh of k-points may change the gradient by up to a quarter, or by 0.04 × 10²¹ V/m² where it is small.", "The remaining notes are on the crystal's structure and ground state.", "The crystal lies 8 meV per atom above another structure of this formula, one built by analogy with a form of Ca₂MgPt₂, in space group Immm."]}, "run_times": {"this_property": ["r²SCAN single point with electric field gradients (10 atoms, 1,920 k-points): 50 s on 16 vCPUs (Intel Xeon).", "r²SCAN single point with electric field gradients on a coarser k-mesh as a check (10 atoms, 1,008 k-points): 1.8 min on 4 vCPUs (Intel Xeon).", "r²SCAN single point (10 atoms, 400 k-points): 15 s on 16 vCPUs (AMD EPYC).", "Together these used 24 vCPU-minutes."]}}